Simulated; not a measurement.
{"formula": "DyAgGe", "space_group": "P-62m", "property": "band gap", "method": {"name": "HSE06, without phonons or spin–orbit coupling", "program": "our DFT code", "known_error": "In our tests HSE06 closed several narrow gaps, of up to 0.3 eV, and an optical one of 0.75 eV. A zero can also be false where the real crystal has a lower symmetry."}, "notes": ["The remaining notes are on the crystal's structure and ground state.", "Dy is calculated as trivalent, with its 4f electrons held in the core, so their moment and levels are left out. Its PAW file is pslibrary's, regenerated with an added f projector that was set by agreement with VASP."], "caution": "The crystal's structure or ground state is in some doubt; see the notes after the results.", "values": {"band_gap_eV": 0.0}, "structure": {"cell": {"a": 7.124, "c": 4.192}, "sites": [["Dy", "3f", 0.415, 0, 0], ["Ag", "3g", 0.7486, 0, 0.5], ["Ge", "1a", 0, 0, 0], ["Ge", "2d", "1/3", "2/3", 0.5]], "relaxed_in": "r²SCAN", "starting_structure": "a measured one from the Crystallography Open Database"}, "ground_state": {"method": "r²SCAN", "program": "our DFT code", "energy_above_hull_meV_per_atom": 0, "band_gap_eV": 0.0, "magnetic_order_without_4f_moments": "none"}, "notes_on_the_results": {"notes": ["The valence and conduction bands overlap, by at least 0.32 eV.", "The remaining notes are on the crystal's structure and ground state.", "Learned potentials relaxed some other structures of this formula and put them higher, and DFT didn't calculate them, so one may still be lower."]}, "run_times": {"this_property": ["Our DFT code, HSE06 single point with band energies (9 atoms, 112 k-points, bands at 5 k-points): 2.5 min on 16 vCPUs (AMD EPYC)."]}}